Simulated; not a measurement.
{"material": "amorphous Sn₄₈In₃₈Ge₁₄ oxide", "family": "amorphous oxide semiconductors", "design": {"base": "Sn", "second": "In", "second_percent": 38, "third": "Ge", "third_percent": 14, "fourth": null, "fourth_percent": 0}, "nominal_atomic_percent": {"Ge": 4.98, "In": 13.52, "O": 64.41, "Sn": 17.08}, "method": "One cell of this glass, which learned potentials quenched from the melt and DFT then relaxed. One cell's values scatter about the glass's. Springs kept the hot anions from pairing. So fast a quench leaves more disorder than a real glass has, and the composition may really crystallise or unmix. VASP then calculated the cells in r²SCAN+rVV10 at one k-point, without spin. A cell counts as relaxed if no force is over 0.15 eV/Å. A learned potential proposes how the ions follow a strain or a field, and directions in which it slides are pinned. That can leave one cell's modulus a fifth too high. The moduli are Voigt's averages, an upper bound. Neighbours are counted within 1.32 times the cation's usual distance to its three nearest anions, and their means are over the cations. The mean bond length averages each kind of bond's median. The formation energy is from the elements' crystals and molecules, whose runs had their own cutoff and k-meshes, with no correction. The electrons' responses are plain r²SCAN's. ε∞ is from our DFT code, by perturbation theory on a 3×3×3 mesh, with the cells as VASP had relaxed them. The ions' part of κ is VASP's, with Born charges from a finite field at one k-point. The spectrum is VASP's, of independent electrons on a 3×3×3 mesh, with the empty bands raised by HSE06's shift. Tauc's line is fitted where α is 30,000 to 200,000 per cm, and no gap is given where it ends well below the cells' lowest transitions. The index is at 633 nm, from our DFT code's ε∞, with that spectrum's dispersion.", "check_against_measurements": {"summary": "Against measurements on dense films and bulk glasses of oxides and oxynitrides, this method's mean error, and its root-mean-square error in a change, were: density 1% low and 5% (45 cases); Young's modulus 18% low and 21% (29 cases); index 1% high and 3% (34 cases); dielectric constant κ 3% low and 37% (76 cases); Tauc gap 13% low and 23% (31 cases, and 1 with no value). Over amorphous materials of all sorts, they were 1% high and 2% for 50 bond lengths, and 1% high and 13% for 53 coordination numbers. No formation energy or thermal conductivity was compared. Those cases had ε∞ from VASP's finite field at one k-point, so the index and κ with our DFT code's ε∞ haven't been compared with measurements.", "properties": {"density": {"bar": "met", "least_change_taken_as_resolved": "12%"}, "Young's modulus": {"bar": "missed, with an error in a change of 21% (23% among films), against a bar of 11% and 64% for predicting no change", "least_change_taken_as_resolved": "26%"}, "refractive index": {"bar": "missed, with an error in a change of 4.1% among films, against a bar of 3.5% and 19% for predicting no change", "least_change_taken_as_resolved": "7%"}, "dielectric constant κ": {"bar": "missed, with an error in a change of 37% (45% among films), against a bar of 15% and 90% for predicting no change", "least_change_taken_as_resolved": "57%"}, "mean bond length": {"bar": "missed, with an error in a change of 2.7% among films, against a bar of 2% and 22% for predicting no change", "least_change_taken_as_resolved": "4%"}, "mean coordination number": {"bar": "missed, with an error in a change of 13% (15% among films), against a bar of 10% and 69% for predicting no change", "least_change_taken_as_resolved": "17%"}}}, "atoms_in_the_cell": {"Ge": 5, "In": 14, "O": 65, "Sn": 17}, "density_g_per_cm3": 6.368, "youngs_modulus_gpa": 107.807, "mean_coordination": 5.556, "mean_bond_length_angstrom": 2.081, "formation_energy_ev_per_atom": -1.749, "static_dielectric_constant": 14.102, "refractive_index": 2.091, "bulk_modulus_gpa": 94.99, "shear_modulus_gpa": 41.121, "electronic_dielectric_constant": 4.167, "hse06_gap_between_levels_at_gamma_ev": 2.502, "failures": [], "structure_from_the_learned_potential": {"cubic_cell_side_angstrom": 10.963, "positions_angstrom": {"Ge": [[2.46, 7.932, 2.44], [7.13, 2.822, 2.505], [8.765, 9.417, 5.429], [1.0, 0.254, 4.104], [9.018, 2.177, 9.192]], "In": [[3.539, 10.734, 5.897], [1.434, 1.024, 8.787], [7.732, 10.471, 1.31], [5.526, 1.656, 10.192], [3.492, 5.956, 0.114], [3.916, 2.303, 3.178], [9.737, 4.239, 1.621], [6.466, 1.352, 7.147], [1.279, 2.782, 5.696], [0.307, 10.541, 0.782], [6.209, 7.597, 1.995], [9.664, 10.029, 8.996], [9.139, 1.866, 4.817], [0.959, 8.135, 5.696]], "O": [[2.418, 1.381, 4.475], [5.22, 3.251, 6.949], [2.088, 9.575, 1.671], [6.903, 9.343, 2.907], [3.324, 1.374, 1.33], [5.058, 9.338, 5.285], [2.746, 4.367, 10.021], [3.011, 6.395, 3.475], [3.447, 1.946, 9.694], [10.687, 5.597, 3.119], [5.498, 3.755, 9.595], [9.122, 3.255, 10.624], [4.558, 8.64, 8.146], [7.777, 5.849, 10.009], [3.307, 3.999, 1.76], [1.05, 5.869, 6.033], [5.175, 0.98, 5.492], [2.652, 7.064, 9.547], [8.909, 3.515, 8.068], [9.431, 6.094, 7.472], [3.223, 5.173, 7.395], [7.548, 2.58, 5.882], [10.167, 8.596, 1.231], [7.157, 0.988, 2.813], [9.446, 7.947, 9.341], [8.271, 7.024, 2.148], [7.462, 1.395, 9.109], [1.925, 6.643, 1.284], [1.117, 7.998, 7.762], [1.034, 7.993, 3.508], [9.707, 9.233, 6.919], [4.221, 8.38, 2.11], [10.107, 5.784, 0.147], [7.86, 0.017, 5.423], [2.503, 4.012, 4.411], [0.892, 1.518, 10.721], [3.224, 7.569, 6.061], [10.415, 3.567, 5.327], [5.816, 10.829, 0.338], [1.815, 9.907, 4.951], [9.973, 7.337, 5.061], [9.612, 9.548, 3.911], [5.253, 0.339, 8.503], [2.209, 2.499, 7.46], [5.807, 3.285, 3.692], [10.193, 1.045, 8.474], [6.447, 6.692, 7.668], [0.78, 3.615, 1.581], [7.048, 8.539, 0.167], [7.961, 5.237, 4.97], [9.258, 10.885, 0.016], [4.486, 0.136, 3.127], [7.494, 8.236, 5.813], [3.847, 9.553, 10.412], [0.448, 4.627, 8.743], [7.483, 9.479, 8.461], [0.876, 9.963, 9.721], [10.93, 0.978, 5.364], [5.162, 5.815, 5.317], [6.191, 2.7, 0.944], [8.875, 2.79, 2.982], [0.268, 0.566, 2.605], [2.457, 10.558, 7.637], [7.61, 4.51, 1.794], [5.414, 6.058, 0.763]], "Sn": [[5.273, 7.713, 6.433], [8.183, 7.669, 7.703], [10.03, 7.69, 3.047], [3.787, 3.514, 8.384], [1.551, 6.074, 8.145], [9.543, 4.972, 9.275], [6.152, 10.708, 4.182], [5.768, 9.577, 9.501], [8.841, 7.39, 0.189], [6.403, 4.203, 5.553], [9.84, 5.414, 5.579], [3.129, 5.701, 5.385], [2.271, 2.806, 0.352], [3.939, 10.374, 1.332], [2.555, 8.982, 8.901], [1.697, 5.031, 2.659], [6.598, 4.578, 0.065]]}}, "structure_relaxed_by_dft": {"cubic_cell_side_angstrom": 10.945, "positions_angstrom": {"Ge": [[2.456, 7.926, 2.439], [7.116, 2.826, 2.501], [8.751, 9.398, 5.424], [0.993, 0.251, 4.095], [9.009, 2.171, 9.176]], "In": [[3.533, 10.718, 5.891], [1.435, 1.012, 8.769], [7.731, 10.456, 1.32], [5.527, 1.653, 10.169], [3.484, 5.925, 0.121], [3.916, 2.304, 3.187], [9.723, 4.233, 1.624], [6.464, 1.345, 7.123], [1.279, 2.78, 5.69], [0.306, 10.539, 0.781], [6.202, 7.577, 1.995], [9.655, 10.009, 8.973], [9.13, 1.854, 4.802], [0.948, 8.135, 5.705]], "O": [[2.411, 1.383, 4.459], [5.221, 3.243, 6.941], [2.078, 9.572, 1.683], [6.903, 9.315, 2.909], [3.283, 1.372, 1.351], [5.044, 9.315, 5.273], [2.725, 4.354, 9.979], [3.016, 6.398, 3.473], [3.444, 1.928, 9.685], [10.665, 5.583, 3.137], [5.488, 3.766, 9.568], [9.11, 3.253, 10.609], [4.557, 8.614, 8.139], [7.767, 5.851, 9.979], [3.315, 4.023, 1.736], [1.041, 5.857, 6.013], [5.164, 0.987, 5.477], [2.668, 7.033, 9.526], [8.88, 3.515, 8.05], [9.416, 6.079, 7.451], [3.207, 5.146, 7.369], [7.544, 2.583, 5.864], [10.152, 8.601, 1.228], [7.138, 0.989, 2.816], [9.443, 7.929, 9.322], [8.268, 7.01, 2.146], [7.449, 1.389, 9.089], [1.91, 6.635, 1.279], [1.093, 7.974, 7.769], [1.027, 7.968, 3.515], [9.71, 9.227, 6.908], [4.219, 8.369, 2.101], [10.102, 5.777, 0.142], [7.84, 0.018, 5.434], [2.503, 4.008, 4.399], [0.875, 1.53, 10.694], [3.21, 7.559, 6.076], [10.396, 3.552, 5.317], [5.813, 10.811, 0.342], [1.816, 9.884, 4.941], [9.934, 7.346, 5.058], [9.59, 9.555, 3.895], [5.243, 0.327, 8.481], [2.231, 2.467, 7.435], [5.793, 3.298, 3.69], [10.184, 1.046, 8.442], [6.428, 6.658, 7.664], [0.781, 3.609, 1.58], [7.03, 8.518, 0.162], [7.948, 5.244, 4.961], [9.238, 10.878, 0.002], [4.48, 0.134, 3.122], [7.472, 8.217, 5.818], [3.83, 9.544, 10.398], [0.441, 4.595, 8.714], [7.474, 9.462, 8.447], [0.877, 9.937, 9.718], [10.912, 0.965, 5.371], [5.156, 5.812, 5.308], [6.17, 2.7, 0.941], [8.871, 2.777, 2.966], [0.247, 0.587, 2.602], [2.453, 10.523, 7.625], [7.594, 4.519, 1.791], [5.411, 6.054, 0.753]], "Sn": [[5.267, 7.696, 6.425], [8.162, 7.645, 7.697], [10.011, 7.692, 3.044], [3.785, 3.498, 8.366], [1.549, 6.051, 8.132], [9.527, 4.967, 9.256], [6.144, 10.684, 4.178], [5.76, 9.56, 9.489], [8.838, 7.384, 0.189], [6.398, 4.204, 5.549], [9.834, 5.408, 5.551], [3.123, 5.699, 5.375], [2.266, 2.804, 0.347], [3.929, 10.365, 1.33], [2.548, 8.952, 8.893], [1.697, 5.025, 2.66], [6.592, 4.577, 0.057]]}}, "run_times": ["r²SCAN response to a field in our DFT code, 4 runs (101 to 104 atoms): 29 to 33 s each on one H100."]}